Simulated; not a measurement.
{"formula": "CoNbTe2", "space_group": "Cmce", "property": "magnetic ground state among collinear orders", "method": {"name": "r²SCAN+rVV10", "program": "dft", "known_error": "On metals of V to Ni other than oxides and halides in our tests, it told rightly whether a magnet has a net moment or is an antiferromagnet in 82 of 96, made strong magnets' net moments 14% too large on average, and gave moments to 13 of 22 that have no magnetic order. Its competing phases and elements may have used one too. Put on one zero, their energies agreed within 0.13 meV per atom in nine of ten, but about one magnetic run in fifty ended in another state."}, "notes": ["The moments are spins alone, and a site's is that within a sphere whose radius is about 0.4 of its atom's shortest bond.", "The values with spin–orbit coupling rest on a further run, with no atom moved and the spins started along c. All the others leave it out.", "A measured crystal that otherwise matches it is reported with a distortion to a lower symmetry, which the calculated one lacks.", "r²SCAN+rVV10 can give a metal moments that are too large, or that the real one lacks, and can choose the wrong order."], "caution": "Some of these results are doubtful; see the notes after them.", "structure": {"cell": {"a": 7.863, "b": 14.681, "c": 6.292}, "sites": [["Co", "8f", 0, 0.0576, 0.1473], ["Nb", "8d", 0.2916, 0, 0], ["Te", "8e", 0.25, 0.1598, 0.25], ["Te", "8f", 0, 0.1106, 0.7544]], "relaxed_in": "r²SCAN+rVV10", "starting_structure": "a calculated one from the Materials Project"}, "values": {"magnetic_order": "antiferromagnetic", "kind_of_order_is_decided_in_this_method": true, "net_moment_μB_per_formula_unit": 0.0, "site_moments_μB": {"Co": [1.18, -1.18], "Nb": [0.05, -0.05]}, "with_spin_orbit": {"sizes_of_spin_moments_μB": {"Co": 1.17}}, "without_it_on_the_same_k_points": {"sizes_of_spin_moments_μB": {"Co": 1.18}}, "list_of_orders": [{"order": "the ground state's order (spins opposed in none of the Co–Co pairs at 2.50 Å, all at 4.14 Å and all at 6.48 Å)", "energy_meV_per_magnetic_atom": -8.7}, {"order": "spins opposed in none of the Co–Co pairs at 2.50 Å, all at 4.14 Å and none at 6.48 Å", "energy_meV_per_magnetic_atom": -6.0}, {"order": "spins opposed in none of the Co–Co pairs at 2.50 Å, none at 4.14 Å and all at 6.48 Å", "energy_meV_per_magnetic_atom": -5.7}, {"order": "spins opposed in none of the Co–Co pairs at 2.50 Å, half at 4.14 Å and half at 6.48 Å", "energy_meV_per_magnetic_atom": -1.3}, {"order": "parallel spins", "energy_meV_per_magnetic_atom": 0}, {"order": "spins opposed in all of the Co–Co pairs at 2.50 Å, none at 4.14 Å and all at 6.48 Å", "energy_meV_per_magnetic_atom": 32}]}, "ground_state": {"method": "r²SCAN+rVV10", "program": "dft", "energy_above_hull_meV_per_atom": 78}, "notes_on_the_results": {"notes": ["By their coarse meshes of k-points, the list's energies can be several meV off.", "The crystal lies 78 meV per atom above another structure of this formula, one built by analogy with a form of CoTaTe₂, in space group P3m1.", "Spins are parallel out to 2.51 Å, and opposed in all of the Co–Co pairs at 4.14 Å and in none at 4.75 Å. The spins form (001) layers 1.3 to 1.9 Å apart, two up and two down.", "This is the lowest state found from 18 collinear starts. The list's distances and energies, per Co, are from rougher runs with fewer k-points, on the structure relaxed from parallel spins. With the two compared states relaxed and with the full k-points, this state lies 12.2 meV per Co below parallel spins. The list leaves out further states, from +20 up."]}}